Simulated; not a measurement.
{"material": "amorphous Ni₄₈B₂₉P₂₃", "nominal_atomic_percent": {"B": 29.0, "Ni": 48.0, "P": 23.0}, "how_its_cells_were_made": "The learned potential PET-MAD-S 1.6 cooled 6 melts of about 100 atoms (starting temperature 1900 to 2100 K) at 54 to 58 K/ps, with its pressure corrected to DFT's, to 45% of their starting temperature, and then to 300 K in a few ps. VASP, in r²SCAN at one k-point, without spin, then relaxed each glass's atoms and volume at 0 K. So fast a quench leaves more disorder than a real glass has, and the composition may really crystallise or unmix.", "cells": 6, "density": {"method": "The volume that VASP's r²SCAN gave after the learned potential's quench.", "known_error": "Against 31 measured amorphous metals it was 3% high on average, and its root-mean-square error in a change was 9%.", "g_per_cm3": 6.06}, "resistivity": {"method": "Calculated by the Kubo–Greenwood formula, in r²SCAN without spin, by our plane-wave PAW DFT code, at 500 eV on a shifted 3×3×3 mesh. The formula's delta function is broadened to a half-width of 0.1 eV at 1/e of its height. The cells' conductivities are averaged over the axes and then over the cells. The structure is VASP's relaxed one, with no thermal motion, so the temperature enters only by the Fermi function. Spin–orbit coupling, localisation beyond the cell, and a real sample's impurities, voids and surfaces are left out.", "known_error": "Our check covered only alloys that are at least half metal, which this isn't. One paper's six films of Ta, W or Mo, with over half Si and N, came out at 0.4 to 1.1 of their measured values.", "numerical_tests": "In tests on other cells, a 4×4×4 mesh moved seven resistivities by −2 to +7%. In PBEsol, 200 atoms moved three glasses' by about 1%, and raised a better conductor's by 19%. Our own sum on VASP's matrix elements agreed within 3% in three cells, in r²SCAN and PBEsol.", "cautions": ["Some of these results are doubtful; see the notes after them."], "at_300_k_microohm_cm": 210.0, "its_standard_error_over_the_cells": 7.0, "by_cell_microohm_cm": {"1": 208.0, "2": 218.0, "3": 192.0, "4": 202.0, "5": 240.0, "6": 206.0}, "at_other_broadenings_microohm_cm": {"0.05 eV": 231.0, "0.2 eV": 197.0, "0.4 eV": 190.0}, "notes_on_the_results": {"cautions": ["In cell 5, the program found no broadening at which the conductivity is level at 300 K."]}}, "thermal_conductivity": {"method": "The electrons' part is from the same Kubo–Greenwood sums, in r²SCAN without spin, by our plane-wave PAW DFT code. The vibrations' part is by the harmonic theory of Allen and Feldman, in r²SCAN without spin, by our plane-wave PAW DFT code. That relaxed the atoms of cells 1 and 2 again, and found the force constants by perturbation theory, at 500 eV and Γ with the levels smeared by 0.2 eV. They were interpolated to 4×4×4 wavevectors, and the theory's delta function was given a standard deviation of 0.87 to 0.89 meV. The structure is frozen at every temperature. Anharmonicity and the long free paths of sound waves are left out.", "known_error": "It failed our check on 17 totals from laboratories, with a root-mean-square error of the logarithm of 44%, against 42% for a guess from one resistivity for all. Without one paper's three Fe–Sn films, whose values are indirect, those are 27 and 39%. No alloy so poor in metal was among them. The electrons' part has the resistivity's error. In five non-magnetic glasses the vibrations' part was 0.4 to 0.8 of what the measured total leaves after the Wiedemann–Franz law. Only room temperature was compared.", "total_at_300_k_w_per_m_k": 4.19, "electrons_part_at_300_k_w_per_m_k": 3.55, "their_lorenz_number_v2_per_k2": 2.48e-08, "vibrations_part_at_300_k_w_per_m_k": 0.64, "total_by_temperature_w_per_m_k": {"100 K": 1.59, "150 K": 2.28, "200 K": 2.94, "250 K": 3.57, "300 K": 4.19, "400 K": 5.41, "500 K": 6.63, "600 K": 7.87}}, "thermopower": {"method": "The same Kubo–Greenwood sums, in r²SCAN without spin, by our plane-wave PAW DFT code.", "known_error": "It isn't converged in the mesh or the broadening, and halving or doubling that flipped its sign in about a third of 270 alloys. In three papers' nine glasses, eight of them based on Ca or Ga, its sign was right, and its root-mean-square error was 4 µV/K, against 6 for guessing zero. It didn't follow their changes with composition.", "at_300_k_microvolt_per_k": -3.4, "its_standard_error_over_the_cells": 2.0, "at_other_broadenings_microvolt_per_k": {"0.05 eV": -4.4, "0.2 eV": -1.8}}, "density_of_states": {"method": "Our sums over the same levels, in r²SCAN without spin, by our plane-wave PAW DFT code, each broadened by exp(−x²/s²) with s = 0.15 eV, and counting both spins.", "known_error": "It wasn't checked against measurements. A measured Sommerfeld coefficient is larger than the bare one, by the electrons' coupling to vibrations and spins.", "at_the_fermi_level_per_ev_and_atom": 0.37, "bare_sommerfeld_coefficient_mj_per_k2_and_mole_of_atoms": 0.88, "by_depth_below_the_fermi_level_per_ev_and_atom": {"0.5 eV": 0.5, "1 eV": 0.75, "1.5 eV": 1.29, "2 eV": 1.58, "2.5 eV": 1.34, "3 eV": 1.2, "3.5 eV": 1.04, "4 eV": 0.71, "4.5 eV": 0.68, "5 eV": 0.61, "5.5 eV": 0.5, "6 eV": 0.41, "6.5 eV": 0.36, "7 eV": 0.31, "7.5 eV": 0.25, "8 eV": 0.17}}, "thermodynamics": {"method": "Our harmonic sums over the modes of cells 1 and 2, in r²SCAN without spin, by our plane-wave PAW DFT code, at constant volume and with no part for electrons or spins.", "known_error": "They weren't checked against measurements. They leave out anharmonicity, expansion, the glass transition and the configurational entropy.", "heat_capacity_j_per_g_k": {"100 K": 0.245, "150 K": 0.358, "200 K": 0.435, "250 K": 0.487, "300 K": 0.523, "400 K": 0.569, "500 K": 0.594, "600 K": 0.609}, "vibrational_entropy_at_300_k_j_per_k_and_mole_of_atoms": 22.5, "zero_point_energy_mev_per_atom": 59.1}, "run_times": ["r²SCAN ground state and Kubo–Greenwood sums in our DFT code, 6 runs (100 atoms): 110 to 131 s each on 16 vCPUs (AMD EPYC).", "r²SCAN relaxation, perturbation theory and Allen–Feldman sums in our DFT code, 2 runs (100 atoms): 426 to 483 s each on 16 vCPUs (AMD EPYC)."]}